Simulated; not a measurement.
{"formula": "Gd2Mo3O12", "space_group": "Pba2", "property": "magnetic ground state among collinear orders", "method": {"name": "r²SCAN", "program": "dft", "known_error": "On compounds whose moments are Gd's in our tests, it told rightly whether a magnet has a net moment or is an antiferromagnet in 74 of 88, and gave a net moment to 14 of the 68 antiferromagnets. Its competing phases and elements may have used any of our builds. Put on one zero, their energies agreed within 0.13 meV per atom in nine of ten, but about one magnetic run in fifty ended in another state."}, "notes": ["The moments are spins alone, and a site's is that within a sphere whose radius is about 0.4 of its atom's shortest bond.", "A label such as Gd1 counts that element's sites, in the structure's order.", "A real form can lie above another if it is made at high pressure or temperature. DFT can also misrank two forms, as r²SCAN puts rutile above anatase, and hcp Co above bcc.", "In a wide-gap oxide of Ti, V, Nb, Ta, Mo or W, the gap in r²SCAN is typically 0 to 15% below the measured edge of absorption, by our tests."], "caution": "Some of these results are doubtful; see the notes after them.", "structure": {"cell": {"a": 10.405, "b": 10.445, "c": 10.711}, "sites": [["Gd", "4c", 0.0075, 0.1886, 0], ["Gd", "4c", 0.1888, 0.5048, 0.4744], ["Mo", "4c", 0.0031, 0.7931, 0.38], ["Mo", "4c", 0.2056, 0.5122, 0.0936], ["Mo", "4c", 0.242, 0.7573, 0.7367], ["O", "4c", 0.0066, 0.3718, 0.4279], ["O", "4c", 0.0223, 0.1958, 0.2184], ["O", "4c", 0.1142, 0.3877, 0.0283], ["O", "4c", 0.1162, 0.1172, 0.4564], ["O", "4c", 0.1233, 0.829, 0.8305], ["O", "4c", 0.1288, 0.9942, 0.0483], ["O", "4c", 0.1451, 0.182, 0.8351], ["O", "4c", 0.1697, 0.6441, 0.6373], ["O", "4c", 0.1567, 0.6643, 0.0421], ["O", "4c", 0.1585, 0.8458, 0.4175], ["O", "4c", 0.1833, 0.3748, 0.6435], ["O", "4c", 0.1925, 0.5107, 0.2566]], "relaxed_in": "r²SCAN", "starting_structure": "a calculated one from the Open Quantum Materials Database"}, "values": {"magnetic_order": "antiferromagnetic", "kind_of_order_is_decided_in_this_method": false, "net_moment_μB_per_formula_unit": 0.0, "site_moments_μB": {"Gd1": [6.86, -6.86], "Gd2": [6.85, -6.85]}, "list_of_orders": [{"order": "the ground state's order (spins opposed in all of the Gd2–Gd2 pairs at 3.93 Å, all of the Gd1–Gd1 pairs at 5.36 Å, all of the Gd2–Gd2 pairs at 5.38 Å and half of the Gd1–Gd2 pairs at 6.74 Å)", "energy_meV_per_magnetic_atom": -0.1}, {"order": "spins opposed in all of the Gd2–Gd2 pairs at 3.93 Å, none of the Gd1–Gd1 pairs at 5.36 Å, all of the Gd2–Gd2 pairs at 5.38 Å and all of the Gd1–Gd2 pairs at 6.74 Å", "energy_meV_per_magnetic_atom": -0.1}, {"order": "spins opposed in all of the Gd2–Gd2 pairs at 3.93 Å, none of the Gd1–Gd1 pairs at 5.36 Å, all of the Gd2–Gd2 pairs at 5.38 Å and none of the Gd1–Gd2 pairs at 6.74 Å", "energy_meV_per_magnetic_atom": -0.1}, {"order": "parallel spins", "energy_meV_per_magnetic_atom": 0}]}, "ground_state": {"method": "r²SCAN", "program": "dft", "energy_above_hull_meV_per_atom": 9}, "notes_on_the_results": {"notes": ["By their coarse meshes of k-points, the list's energies can be several meV off.", "The lowest orders that were compared lie within 1 meV per magnetic atom of each other, so in this method the crystal would order only below about 10 K, if at all, unless other pairs of spins couple more strongly.", "The crystal lies 9 meV per atom above another structure of this formula, a measured one (COD 4002087) in space group C2/c.", "The magnetic order is undecided, since the lowest states are too close to rank with confidence. One of them has a net moment of 3.5 μB per formula unit, and the values are for another. Spins are opposed in all of the Gd2–Gd2 pairs at 3.93 Å and in all of the Gd1–Gd1 pairs at 3.94 Å. The spins form alternating (111) layers, 2.3 to 3.8 Å apart.", "This is the lowest state found from 52 collinear starts. The list's distances and energies, per Gd, are from rougher runs with fewer k-points, on the structure relaxed from parallel spins. With the full k-points, and relaxed only where that promised a gain, this state lies 0.1 meV per Gd below parallel spins. Relaxing this order promised next to no gain, so its structure is the one to which the parallel start relaxed. The list leaves out further states, from −0.1 up."]}}